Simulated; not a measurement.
{"step": "Si(CH3)3(N(CH3)2)* → Si(CH3)2(N(CH3)2)* + CH3*", "face": "Mo(110)", "about": "Part of a network of reactions for the thermal atomic layer deposition of Mo on itself. The slab was cut from the crystal at rev-vdW-DF2's lattice (a = 3.149 Å), and is 6.7 Å thick, with its lowest 50% of atoms held. In rev-vdW-DF2's tests of this slab with Cl, CO and an adatom, a finer k-mesh than the energies' moved an energy of adsorption by up to 0.03 eV (1.5%), a wider cell (where the site was the same) by 0.02 eV (0.8%), and more held layers by 0.02 eV (0.9%), where the percentages are of those energies' mean size. ", "method": "Plane-wave PAW DFT in our DFT code. rev-vdW-DF2 made the structures and vibrations, from starts that learned potentials proposed, and r²SCAN+rVV10, optB88-vdW and RPBE are single points on those structures. optB88-vdW is close kin to rev-vdW-DF2, so their agreement shows little, and RPBE has no dispersion, so it binds large fragments too weakly. A star marks what is adsorbed. Each fragment is alone in its cell on a clean face, where a film that grows is crowded and rough. Energies are electronic, with no zero-point energy unless they say so. The slab is Mo64, with its lowest 32 atoms held, in a cell of 1.12 nm² by 25 Å, with a dipole correction. Its k-mesh is 2×2 shifted for structures and 3×3 for energies, which are extrapolated from a Gaussian smearing of 0.2 eV. Each energy had a search for lower electronic states. rev-vdW-DF2's also tested for a magnet, and the other methods have spin only where it found one. Wavenumbers are with the slab held still, so by the reduced mass the stretch of a bond to one of its atoms is too low, by up to about half where that atom is much the lighter. Reactants and products are each at their lowest found, and apart, from runs that aren't among those timed here. For a metal complex that any cycle doses, a whole silane, H2, O2, O3 and N2O, that is only among the forms in which it lands from the gas. Free molecules and solids were relaxed in rev-vdW-DF2 too, in cells and meshes of their own, and each method has one cutoff for them and the slab. Atoms count as bonded within 1.22 times the sum of their covalent radii plus 0.1 Å, and hollows of different stacking aren't told apart.", "search": "The learned potential PET-MAD began 18 scans and 40 guesses with the bonds half made, and refined the lowest, which it also tried at 24 other places. Another learned potential climbed from 32 copies of the lowest tops. DFT tried 4 of the lowest paths, and a lower one may exist. Moves between sites and conformers are taken to be faster than the step. One calculator jumped between all these structures, which is the likely cause of any warning on its trajectory's energy.", "known_errors": ["Against 15 barriers of small molecules on Ru, Rh, Ir and NiAl, derived from measurements (three are those of functionals that match molecular beams, one of them RPBE), the mean absolute error was 0.41 eV (46% of the mean size) in rev-vdW-DF2, 0.50 (55%) in r²SCAN+rVV10, 0.35 (39%) in optB88-vdW and 0.16 (18%) in RPBE. On average rev-vdW-DF2 put the 7 from the gas 0.56 eV (77%) too low, the 5 splittings on the surface 0.29 eV (31%) too low and the 3 recombinations 0.28 eV (22%) too high. In rev-vdW-DF2, 29 differences between them of over 0.2 eV (0.87 on average) were 58% off, and 86% had the right sign. So rev-vdW-DF2 missed our pass mark (0.2 eV and 25%, with differences under 50% off and 85% right in sign). RPBE met it. Trends between faces are barely tested. No measured case had a halogen, a precursor or a large ligand, or was on Mo or a silicide.", "A random 162 steps were searched again on PET-MAD alone, about three times as hard and from another seed. In rev-vdW-DF2 its top was over 0.1 eV lower (about 14% of a typical barrier) in 24, and that much higher in 11. Only 10 of the lower ones were converged saddles that lead to the products, and those were at most 0.5 eV lower.", "As a test of the program alone, VASP made r²SCAN+rVV10 single points on the same structures for 1099 steps of smaller fragments without spin. Its barriers differed from our DFT code's by a mean 0.004 eV (0.6% of their mean size), and by at most 0.03."], "outcome": "The top is a saddle that was converged on DFT's forces, with a negative curvature along its mode. DFT relaxations from its two sides gave the structures before and after it. Those could stop at 0.05 eV/Å, so either may be a shelf and no true minimum.", "top_above_the_reactants_eV": {"rev-vdW-DF2": 0.51, "r²SCAN+rVV10": 0.48, "optB88-vdW": 0.63, "RPBE": 0.82, "range": "0.34 eV, 56% of their mean size (0.15 eV without RPBE)"}, "top_above_the_free_molecule_eV": {"rev-vdW-DF2": -0.61, "r²SCAN+rVV10": -0.84, "optB88-vdW": -0.54, "RPBE": 1.3, "range": "2.14 eV, 260% of their mean size (0.30 eV without RPBE)", "signs": "differ, but only by RPBE's"}, "reaction_energy_eV": {"rev-vdW-DF2": -1.41, "r²SCAN+rVV10": -1.51, "optB88-vdW": -1.23, "RPBE": -1.1, "range": "0.41 eV, 31% of their mean size (0.28 eV without RPBE)", "signs": "agree"}, "rates": {"about": "By transition-state theory, at kT/h over the highest in free energy of the top and the two sides, with no tunnelling, diffusion or count of equivalent paths. Where two fragments meet, a constant is per site, and is to be multiplied by both coverages. The adsorbate's atoms vibrate harmonically on a rigid slab, with imaginary modes and those under 50 cm⁻¹ raised to that, which understates the entropy of what is loosely bound.", "°C": [200, 300, 400], "forward": {"rev-vdW-DF2_zero_point_change_to_the_top_eV": -0.05, "rev-vdW-DF2_prefactor_over_the_top_at_300_°C_per_s": "2.5e+11", "log10_rate_constant_per_s": {"rev-vdW-DF2": [6.6, 7.4, 8.0], "r²SCAN+rVV10": [6.8, 7.6, 8.2], "optB88-vdW": [5.2, 6.3, 7.0], "RPBE": [3.2, 4.6, 5.6], "range": [3.6, 3.0, 2.6], "range_without_RPBE": [1.6, 1.3, 1.2]}}, "backward": {"rev-vdW-DF2_zero_point_change_to_the_top_eV": 0.01, "rev-vdW-DF2_prefactor_over_the_top_at_300_°C_per_s": "6.6e+12", "log10_rate_constant_per_s": {"rev-vdW-DF2": [-7.7, -4.1, -1.6], "r²SCAN+rVV10": [-8.4, -4.7, -2.1], "optB88-vdW": [-7.1, -3.6, -1.2], "RPBE": [-7.7, -4.1, -1.6], "range": [1.3, 1.1, 0.9], "range_without_RPBE": [1.3, 1.1, 0.9]}}, "from_the_gas": {"about": "Of an ideal gas that is trapped at every collision, and then either leaves or takes this step, on 15 sites a nm².", "collisions_per_site_and_s_at_10_Pa": [7500.0, 6800.0, 6300.0], "log10_chance_per_collision": {"rev-vdW-DF2": [-0.5, -1.5, -2.3], "r²SCAN+rVV10": [0.0, -0.1, -0.6], "optB88-vdW": [-1.1, -2.0, -2.7], "RPBE": [-20.7, -18.3, -16.5], "range": [20.7, 18.2, 15.9], "range_without_RPBE": [1.1, 1.9, 2.1]}}}, "in_rev-vdW-DF2": {"apart": {"Si(CH3)3(N(CH3)2)*": "N to 1 Mo", "CH3*": "C to 3 Mo", "Si(CH3)2(N(CH3)2)*": "N to 1 Mo; Si to 3 Mo; C to 1 Mo"}, "along_the_path": {"before": {"eV_against_the_top_on_the_structures_mesh": -0.47, "parting_Si10–C11_Å": 1.87, "bonded": "N to 1 Mo"}, "top": {"eV_against_the_top_on_the_structures_mesh": 0.0, "parting_Si10–C11_Å": 1.98, "bonded": "N to 1 Mo; Si to 2 Mo; C to 1 Mo; H to 1 Mo"}, "after": {"eV_against_the_top_on_the_structures_mesh": -1.32, "parting_Si10–C11_Å": 3.06, "bonded": "N to 1 Mo; Si to 2 Mo; C to 3 Mo; H to 1 Mo (×2)"}}, "at_the_top": {"bonds_to_the_slab_Å": {"N5–Mo(s)": [2.24], "Si10–Mo(s)": [2.93, 2.93], "C11–Mo(s)": [2.49], "H13–Mo(s)": [2.06]}, "own_bonds_Å": {"C1–N5": 1.47, "N5–C6": 1.47, "N5–Si10": 1.92, "Si10–C11": 1.98, "C11–H13": 1.15, "Si10–C15": 1.92, "Si10–C19": 1.9}, "bader_charge_e": -0.4, "bader_charges_e": {"C1": 0.27, "N5": -1.32, "C6": 0.29, "Si10": 2.45, "C11": -0.72, "C15": -0.65, "C19": -0.71}, "work_function_eV": {"clean": 4.84, "with_it": 3.78}, "d_band_centre_of_the_bonded_atoms_when_clean_eV": -0.21, "largest_move_of_a_slab_atom_Å": 0.18, "wavenumbers_cm-1": "104i 42 70 88 110 115 191 195 205 247 251 254 261 275 306 329 352 362 379 467 480 521 603 634 657 702 742 767 799 818 879 999 1040 1097 1100 1181 1217 1234 1263 1282 1330 1342 1372 1381 1390 1399 1411 1415 1422 1437 1471 2354 2635 2728 2747 2889 2905 2932 2937 2945 2963 2999 3002 3005 3009 3038", "structure_Å": "C1 0.00 0.00 2.72; H2 0.18 -0.17 3.79; H3 0.76 -0.65 2.19; H4 0.20 1.06 2.49; N5 -1.36 -0.39 2.32; C6 -1.63 -1.73 2.88; H7 -2.64 -2.07 2.63; H8 -1.49 -1.74 3.98; H9 -0.90 -2.46 2.46; Si10 -2.67 0.95 2.73; C11 -3.18 2.85 2.53; H12 -2.42 3.50 2.98; H13 -3.62 3.40 1.63; H14 -4.09 2.84 3.17; C15 -2.02 1.29 4.50; H16 -2.80 1.81 5.08; H17 -1.77 0.37 5.04; H18 -1.13 1.94 4.51; C19 -4.29 0.02 3.07; H20 -4.11 -0.77 3.83; H21 -4.83 -0.52 2.26; H22 -5.02 0.73 3.49; Mo(s) -1.79 -0.11 0.14; Mo(s) -2.62 2.35 0.16"}}, "notes": ["Si(CH3)3(N(CH3)2)* is taken as it lands from the gas, with no full bond from its Si to the slab. A form with one may be much lower, and may be the one in which it lands on another face.", "In RPBE the reactant lies above the free molecule at this structure, so that method's rates here mean little."], "run_times": ["a search for a fragment's poses with the learned potential PET-MAD (86 atoms): 984 s on 16 vCPUs (Intel Xeon).", "a search for a step's saddles with the learned potential PET-MAD (86 atoms): 1,788 s on 16 vCPUs (Intel Xeon).", "rev-vdW-DF2 search for a saddle and its ends in our DFT code, with the learned potential PET-MAD choosing the steps, 2 runs (86 atoms): 1,040 to 3,585 s each on 16 vCPUs (Intel Xeon).", "rev-vdW-DF2 relaxation of a slab in our DFT code (64 atoms): 29 s on 16 vCPUs (AMD EPYC).", "rev-vdW-DF2 single point on a slab in our DFT code, with a search for lower electronic states, 3 runs (64 to 86 atoms): 20 to 438 s each on 16 vCPUs (AMD EPYC, Intel Xeon).", "r²SCAN+rVV10 single point on a slab in our DFT code, with a search for lower electronic states, 2 runs (64 to 86 atoms): 166 to 356 s each on 16 vCPUs (AMD EPYC).", "optB88-vdW single point on a slab in our DFT code, with a search for lower electronic states, 2 runs (64 to 86 atoms): 41 to 62 s each on 16 vCPUs (AMD EPYC).", "RPBE single point on a slab in our DFT code, with a search for lower electronic states, 2 runs (64 to 86 atoms): 45 to 47 s each on 16 vCPUs (AMD EPYC).", "searches for saddles and their ends with a learned potential, and not DFT (86 atoms): 10 s on one shared H100.", "rev-vdW-DF2 force constants of an adsorbate by finite differences in our DFT code, 4 runs (86 atoms): 485 to 1,866 s each on 16 vCPUs (AMD EPYC, Intel Xeon)."]}